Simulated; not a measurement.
{"step": "cod* → cyclo[CH2CH2CHCHCH2CHCHCH]* + H*", "abbreviations": {"cod": "1,5-cyclooctadiene, C8H12"}, "face": "θ-CuAl₂(001)", "about": "Part of a network of reactions for the thermal atomic layer deposition of CuAl2 on itself. The slab was cut from the crystal at rev-vdW-DF2's lattice (a = 6.044, c = 4.870 Å), and is 7.1 Å thick, with its lowest 55% of atoms held and Al outermost. In rev-vdW-DF2 it had the lowest surface energy of 29 endings of 9 low-index faces that aren't polar, each in its smallest cell, at chemical potentials midway between those of the film's equilibria with its two neighbouring solids. In rev-vdW-DF2's tests of this slab with Cl, CO and an adatom, a finer k-mesh than the energies' moved an energy of adsorption by up to 0.07 eV (5.8%), a wider cell (where the site was the same) by 0.02 eV (1.8%), and more held layers by 0.10 eV (8.0%), where the percentages are of those energies' mean size. The film is taken to be this form of the crystal, though it may grow in another, or be amorphous.", "method": "Plane-wave PAW DFT in our DFT code. rev-vdW-DF2 made the structures and vibrations, from starts that learned potentials proposed, and r²SCAN+rVV10, optB88-vdW and RPBE are single points on those structures. optB88-vdW is close kin to rev-vdW-DF2, so their agreement shows little, and RPBE has no dispersion, so it binds large fragments too weakly. A star marks what is adsorbed. Each fragment is alone in its cell on a clean face, where a film that grows is crowded and rough. Energies are electronic, with no zero-point energy unless they say so. The slab is Al64Cu24, with its lowest 48 atoms held, in a cell of 1.46 nm² by 25 Å, with a dipole correction. Its k-mesh is 3×3 for structures and 3×3 for energies, which are extrapolated from a Gaussian smearing of 0.2 eV. Each energy had a search for lower electronic states. rev-vdW-DF2's also tested for a magnet, and the other methods have spin only where it found one. Wavenumbers are with the slab held still, so by the reduced mass the stretch of a bond to one of its atoms is too low, by up to about half where that atom is much the lighter. Reactants and products are each at their lowest found, and apart, from runs that aren't among those timed here. Free molecules and solids were relaxed in rev-vdW-DF2 too, in cells and meshes of their own, and each method has one cutoff for them and the slab. Atoms count as bonded within 1.22 times the sum of their covalent radii plus 0.1 Å, and hollows of different stacking aren't told apart.", "search": "The learned potential PET-MAD began 18 scans and 40 guesses with the bonds half made, and refined the lowest, which it also tried at 24 other places. Another learned potential climbed from 32 copies of the lowest tops. DFT tried 4 of the lowest paths, and a lower one may exist. Moves between sites and conformers are taken to be faster than the step. One calculator jumped between all these structures, which is the likely cause of any warning on its trajectory's energy.", "known_errors": ["Against 15 barriers of small molecules on Ru, Rh, Ir and NiAl, derived from measurements (three are those of functionals that match molecular beams, one of them RPBE), the mean absolute error was 0.41 eV (46% of the mean size) in rev-vdW-DF2, 0.50 (55%) in r²SCAN+rVV10, 0.35 (39%) in optB88-vdW and 0.16 (18%) in RPBE. On average rev-vdW-DF2 put the 7 from the gas 0.56 eV (77%) too low, the 5 splittings on the surface 0.29 eV (31%) too low and the 3 recombinations 0.28 eV (22%) too high. In rev-vdW-DF2, 29 differences between them of over 0.2 eV (0.87 on average) were 58% off, and 86% had the right sign. So rev-vdW-DF2 missed our pass mark (0.2 eV and 25%, with differences under 50% off and 85% right in sign). RPBE met it. Trends between faces are barely tested. No measured case had a halogen, a precursor or a large ligand, or was on Mo or a silicide.", "A random 162 steps were searched again on PET-MAD alone, about three times as hard and from another seed. In rev-vdW-DF2 its top was over 0.1 eV lower (about 14% of a typical barrier) in 24, and that much higher in 11. Only 10 of the lower ones were converged saddles that lead to the products, and those were at most 0.5 eV lower.", "As a test of the program alone, VASP made r²SCAN+rVV10 single points on the same structures for 1099 steps of smaller fragments without spin. Its barriers differed from our DFT code's by a mean 0.004 eV (0.6% of their mean size), and by at most 0.03."], "outcome": "The top is a saddle that was converged on DFT's forces, with a negative curvature along its mode. DFT relaxations from its two sides gave the structures before and after it. Those could stop at 0.05 eV/Å, so either may be a shelf and no true minimum.", "top_above_the_reactants_eV": {"rev-vdW-DF2": 1.15, "r²SCAN+rVV10": 1.43, "optB88-vdW": 1.14, "RPBE": 1.48, "range": "0.34 eV, 26% of their mean size (0.29 eV without RPBE)"}, "top_above_the_free_molecule_eV": {"rev-vdW-DF2": -0.14, "r²SCAN+rVV10": -0.04, "optB88-vdW": -0.23, "RPBE": 1.2, "range": "1.43 eV, 355% of their mean size (0.19 eV without RPBE)", "signs": "differ, but only by RPBE's"}, "reaction_energy_eV": {"rev-vdW-DF2": 0.14, "r²SCAN+rVV10": 0.37, "optB88-vdW": 0.1, "RPBE": 0.51, "range": "0.41 eV, 146% of their mean size (0.27 eV without RPBE)", "signs": "agree"}, "rates": {"about": "By transition-state theory, at kT/h over the highest in free energy of the top and the two sides, with no tunnelling, diffusion or count of equivalent paths. Where two fragments meet, a constant is per site, and is to be multiplied by both coverages. The adsorbate's atoms vibrate harmonically on a rigid slab, with imaginary modes and those under 50 cm⁻¹ raised to that, which understates the entropy of what is loosely bound.", "°C": [200, 300, 400], "forward": {"rev-vdW-DF2_zero_point_change_to_the_top_eV": -0.21, "rev-vdW-DF2_prefactor_over_the_top_at_300_°C_per_s": "7.3e+11", "log10_rate_constant_per_s": {"rev-vdW-DF2": [1.8, 3.6, 4.9], "r²SCAN+rVV10": [-1.3, 1.1, 2.7], "optB88-vdW": [1.8, 3.6, 4.9], "RPBE": [-1.8, 0.6, 2.3], "range": [3.6, 3.0, 2.6], "range_without_RPBE": [3.1, 2.5, 2.2]}}, "backward": {"rev-vdW-DF2_zero_point_change_to_the_top_eV": -0.05, "rev-vdW-DF2_prefactor_over_the_top_at_300_°C_per_s": "6.2e+12", "log10_rate_constant_per_s": {"rev-vdW-DF2": [2.6, 4.4, 5.7], "r²SCAN+rVV10": [2.0, 3.9, 5.3], "optB88-vdW": [2.3, 4.1, 5.4], "RPBE": [2.9, 4.7, 5.9], "range": [0.9, 0.8, 0.6], "range_without_RPBE": [0.6, 0.5, 0.4]}}, "from_the_gas": {"about": "Of an ideal gas that is trapped at every collision, and then either leaves or takes this step, on 15 sites a nm².", "collisions_per_site_and_s_at_10_Pa": [7800.0, 7100.0, 6500.0], "log10_chance_per_collision": {"rev-vdW-DF2": [-2.7, -3.2, -3.5], "r²SCAN+rVV10": [-3.7, -4.0, -4.2], "optB88-vdW": [-1.7, -2.4, -2.8], "RPBE": [-16.9, -14.9, -13.5], "range": [15.2, 12.5, 10.7], "range_without_RPBE": [2.0, 1.6, 1.4]}}}, "in_rev-vdW-DF2": {"apart": {"cod*": "C to 1 Al (×2)", "cyclo[CH2CH2CHCHCH2CHCHCH]*": "C to 1 Al (×4)", "H*": "H to 1 Al"}, "along_the_path": {"before": {"eV_against_the_top_on_the_structures_mesh": -0.78, "parting_C5–H7_Å": 1.11, "bonded": "C to 1 Al (×2)"}, "top": {"eV_against_the_top_on_the_structures_mesh": 0.0, "parting_C5–H7_Å": 1.57, "bonded": "C to 1 Al (×3); H to 1 Al"}, "after": {"eV_against_the_top_on_the_structures_mesh": -0.25, "parting_C5–H7_Å": 2.42, "bonded": "C to 1 Al (×3); H to 1 Al"}}, "at_the_top": {"bonds_to_the_slab_Å": {"C1–Al(s)": [2.14], "H7–Al(s)": [1.74], "C11–Al(s)": [2.04], "C13–Al(s)": [2.05]}, "own_bonds_Å": {"C1–C3": 1.45, "C3–C5": 1.39, "C5–C8": 1.52, "C8–C11": 1.54, "C11–C13": 1.55, "C13–C15": 1.53, "C1–C18": 1.53, "C15–C18": 1.52}, "bader_charge_e": -2.2, "bader_charges_e": {"C1": -0.49, "C3": -0.03, "C5": -0.04, "C8": 0.06, "C11": -0.58, "C13": -0.58, "C15": 0.06, "C18": 0.05}, "work_function_eV": {"clean": 4.06, "with_it": 3.98}, "largest_move_of_a_slab_atom_Å": 0.59, "wavenumbers_cm-1": "682i 83 91 126 193 209 231 273 308 318 363 374 419 489 528 548 612 712 740 783 806 808 831 859 914 924 989 996 1013 1038 1044 1100 1118 1143 1183 1191 1213 1242 1264 1275 1306 1319 1330 1361 1401 1405 1415 1437 1529 2819 2850 2865 2871 2888 2906 2923 2929 2935 3000 3023", "structure_Å": "C1 0.00 0.00 2.51; H2 -0.66 -0.89 2.48; C3 1.25 -0.39 3.13; H4 1.35 -1.46 3.33; C5 2.45 0.30 3.21; H6 3.24 -0.24 3.74; H7 3.03 -0.01 1.78; C8 2.73 1.79 3.15; H9 2.50 2.21 4.16; H10 3.82 1.90 3.04; C11 2.09 2.68 2.07; H12 2.70 3.60 2.07; C13 0.62 3.14 2.24; H14 0.66 4.23 2.49; C15 -0.19 2.48 3.36; H16 0.44 2.35 4.26; H17 -0.99 3.18 3.66; C18 -0.86 1.16 3.03; H19 -1.37 0.79 3.95; H20 -1.67 1.34 2.30; Al(s) 0.35 0.12 0.40; Al(s) 3.54 -0.57 0.22; Al(s) 2.54 2.24 0.13; Al(s) -0.32 3.30 0.43"}}, "notes": ["No barrier was sought between the gas and its adsorbed state."], "run_times": ["a search for a fragment's poses with the learned potential PET-MAD (108 atoms): 641 s on 16 vCPUs (Intel Xeon).", "a search for a step's saddles with the learned potential PET-MAD (108 atoms): 1,226 s on 16 vCPUs (Intel Xeon).", "rev-vdW-DF2 search for a saddle and its ends in our DFT code, with the learned potential PET-MAD choosing the steps, 2 runs (108 atoms): 630 to 2,891 s each on 16 vCPUs (AMD EPYC, Intel Xeon).", "rev-vdW-DF2 relaxation of a slab in our DFT code (88 atoms): 45 s on 16 vCPUs (AMD EPYC).", "rev-vdW-DF2 single point on a slab in our DFT code, with a search for lower electronic states, 3 runs (88 to 108 atoms): 29 to 314 s each on 16 vCPUs (AMD EPYC).", "r²SCAN+rVV10 single point on a slab in our DFT code, with a search for lower electronic states, 2 runs (88 to 108 atoms): 112 to 137 s each on 16 vCPUs (AMD EPYC).", "optB88-vdW single point on a slab in our DFT code, with a search for lower electronic states, 2 runs (88 to 108 atoms): 32 to 202 s each on 16 vCPUs (AMD EPYC, Intel Xeon).", "RPBE single point on a slab in our DFT code, with a search for lower electronic states, 2 runs (88 to 108 atoms): 34 to 122 s each on 16 vCPUs (AMD EPYC, Intel Xeon).", "searches for saddles and their ends with a learned potential, and not DFT (108 atoms): 19 s on one shared H100.", "rev-vdW-DF2 force constants of an adsorbate by finite differences in our DFT code, 4 runs (108 atoms): 676 to 2,504 s each on 16 vCPUs (AMD EPYC, Intel Xeon)."]}